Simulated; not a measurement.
{"formula": "AlTaO4", "space_group": "C2/m", "property": "point defect", "of": {"defect": "Mg on Al's site"}, "method": {"name": "HSE06 supercell at one k-point, with the atoms held where r²SCAN left them after a search in PBEsol, and corrected for its size", "program": "VASP 6.6.1, with our DFT code for the band gap and the permittivities, and pydefect 0.10.1 for the correction", "known_error": "Only two deep acceptors' levels were checked, which were 0.06 and 0.13 eV deeper than measured; it binds localised holes less deeply than our study in r²SCAN, by up to 2 eV in the widest gaps."}, "notes": ["Charges from +1 to −1 were calculated, in a supercell of 96 atoms whose images lie 9.9 Å apart. There, at one mean-value k-point, away from Γ, VASP relaxed eight defect structures with PBEsol, and then, with r²SCAN, the best at each charge that the defect held. A relaxation stops, often at its first step in the second functional, once it is predicted to gain under 4 meV more in the first or 8 meV in the second, and that gain is counted. One that runs out of steps may have up to 50 meV left. The size correction (after Kumagai and Oba) uses a static permittivity of 9.0 to 13.3 by axis.", "VASP then ran HSE06 on three of the defect's structures and on the perfect cell, with the atoms held. Those are the states that were stable in r²SCAN or might become so, and the hybrid hasn't tested any other charge. The valence-band top is the perfect cell's highest level, moved by r²SCAN's step from its k-point to the true top, and the gap of 5.7 eV is HSE06's by our DFT code. These values leave out spin–orbit coupling, which hardly changes the ground state's gap.", "This Mg has no valence electron left to give once the defect's charge is −1, so at +1 the further holes are on the host's atoms, some of which may have formed a new bond. Only the nearest neighbours are listed, so longer bonds may be left out.", "The remaining notes are on the crystal's structure and ground state.", "A real form can lie above another if it is made at high pressure or temperature. DFT can also misrank two forms, as r²SCAN puts rutile above anatase, and hcp Co above bcc.", "In a wide-gap oxide of Ti, V, Nb, Ta, Mo or W, the gap in r²SCAN is typically 0 to 15% below the measured edge of absorption, by our tests."], "caution": "Some of these results are doubtful; see the notes after them.", "values": {"host_band_gap_eV": 5.74, "stable_charges": [1, 0, -1], "transition_levels": [{"charges": "+1/0", "above_valence_band_eV": 0.73, "below_conduction_band_eV": 5.02}, {"charges": "0/-1", "above_valence_band_eV": 0.74, "below_conduction_band_eV": 5.0}]}, "structure": {"cell": {"a": 12.131, "b": 3.779, "c": 6.457, "beta": 107.69}, "sites": [["Al", "4i", 0.2009, 0, 0.3208], ["Ta", "4i", 0.1057, 0, 0.7334], ["O", "4i", 0.0576, 0, 0.3646], ["O", "4i", 0.1413, 0, 0.026], ["O", "4i", 0.2623, 0, 0.642], ["O", "4i", 0.3585, 0, 0.2974]], "relaxed_in": "r²SCAN", "starting_structure": "a measured one from the Crystallography Open Database"}, "ground_state": {"method": "r²SCAN", "program": "our DFT code", "energy_above_hull_meV_per_atom": 7, "magnetic_order": "none"}, "notes_on_the_results": {"notes": ["As the Fermi level rises through the gap, the defect's charge goes from +1 to 0, then −1. (+1/0) lies 0.73 eV above the valence-band top and 5.02 eV below the conduction-band bottom. (0/−1) lies 0.74 eV above the valence-band top and 5.00 eV below the conduction-band bottom.", "Counting from the valence-band top, the study from r²SCAN's energies, in the same gap, has (+1/0) unsettled at 0.10 eV; (0/−1) at 1.23 eV. That study's energy at a charge of 0 isn't plain r²SCAN's, whose self-interaction tends to spread a carrier. The trapped hole's energy is taken from its orbital, as calculated in the same structure without that carrier.", "At a charge of −1, it has 6 O at 1.90 to 2.12 Å, where Al had 6 O at 1.82 to 1.98 Å. At a charge of 0, with one unpaired electron and 68% of the atoms' spin on one O, it has 5 O at 1.85 to 2.09 Å, where Al had 6 O at 1.82 to 1.98 Å (of which 1 O is now 2.34 Å away). At a charge of +1, it has 6 O at 1.96 to 2.07 Å, where Al had 6 O at 1.82 to 1.98 Å, and one O atom has moved 0.9 Å off its site.", "At a charge of +1, HSE06 leaves a force of 0.9 eV/Å, net of any in the perfect cell, on an atom, so that state might gain up to some tenths of an eV by relaxing. With self-interaction taken out, the study in r²SCAN traps a hole 1.23 eV from the valence-band top, at a charge of 0. Methods can differ by half an eV or more on such a carrier, even on one structure.", "The charge 0 is stable by only 0.01 eV, which is within this method's error, so it may not be stable at all. In the study in r²SCAN, the last hole at a charge of +1 is bound hardly more deeply, if at all, than one that traps itself in the perfect crystal, which gains 0.71 eV with its self-interaction avoided. So it may belong or pass to the host, and that charge may not be stable. In such a compound of Ta, HSE06's gap may be too wide as well as too narrow, and the levels' depths err with it.", "The remaining notes are on the crystal's structure and ground state.", "The crystal lies 7 meV per atom above another structure of this formula, a measured one (COD 9004254) in space group Pbcn."]}, "run_times": {"this_property": ["Our DFT code, r²SCAN single point (12 atoms, 72 k-points): 5 s on 4 vCPUs (Intel Xeon Platinum 8375C).", "Our DFT code, HSE06 single point with band energies (12 atoms, 36 k-points, bands at 7 k-points): 35 s on 16 vCPUs (AMD EPYC).", "Our DFT code, r²SCAN single point with band energies (12 atoms, 128 k-points, bands at 4 k-points): 8 s on 4 vCPUs (AMD EPYC).", "Our DFT code, r²SCAN DFPT Γ-point phonons, permittivity and Born charges with their ground state (12 atoms, 72 k-points, further k-points of its own for the field's response): 15 s on 16 vCPUs (AMD EPYC).", "pydefect, finite-size charge corrections, 17 runs: 2 to 4 s each on 4 vCPUs (AMD EPYC), summing to 53 s.", "Its runs, timed or not, include those on the perfect crystal, and the semilocal search for the defect's structures."]}}